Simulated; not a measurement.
{"formula": "YNiSi3", "space_group": "Cmmm", "property": "sound speeds, the Debye temperature, and rough estimates of the thermal conductivity", "method": {"name": "Christoffel's equation for sound, starting from the crystal as relaxed in revTPSS", "program": "VASP 6.6.1", "in_general": "The elastic constants, from strained cells in the ground state's own method, give the speeds and the Debye temperature. Cahill's model gives the conductivity of a glass, and Slack's formula a rough one for the crystal, with no scattering calculated and the anharmonicity guessed from Poisson's ratio. In our test on 51 measured crystals, with r²SCAN's elastic constants, Slack's was typically off by a factor of 2.6, either way. The ground state's own program gives the stresses. Our own scripts fit the elastic constants to them, and apply the published formulas."}, "structure": {"cell": {"a": 3.902, "b": 20.888, "c": 3.913}, "sites": [["Y", "4i", 0, 0.1687, 0], ["Ni", "4j", 0, 0.3898, 0.5], ["Si", "4i", 0, 0.4439, 0], ["Si", "4j", 0, 0.0561, 0.5], ["Si", "4j", 0, 0.2822, 0.5]], "relaxed_in": "revTPSS", "starting_structure": "a calculated one from the Materials Project"}, "values": {"longitudinal_sound_speed_of_a_polycrystal_in_km/s": null, "shear_sound_speed_of_a_polycrystal_in_km/s": null, "Debye_mean_of_the_sound_speeds_in_km/s": null, "highest_sound_speed_in_any_direction_in_km/s": null, "lowest_sound_speed_in_any_direction_in_km/s": null, "acoustic_impedance_of_a_polycrystal_in_MRayl": null, "Debye_temperature_from_the_elastic_constants_in_K": null, "least_lattice_thermal_conductivity_at_300_K_by_Cahill's_model_in_W/(m_K)": null, "lattice_thermal_conductivity_at_300_K_by_Slack's_formula_in_W/(m_K)": null}, "notes_on_the_results": {"notes": ["Sound, from the elastic constants by VASP's revTPSS: not settled, since a strained cell's calculation failed."]}, "run_times": {"this_calculation": ["The learned potential PET-OMat, finite-difference Hessian to precondition DFT's relaxation, 4 runs (10 atoms): 7 to 9 s each on 4 vCPUs (AMD EPYC), summing to 34 s.", "VASP, revTPSS relaxation in a fixed cell for the elastic constants, 3 runs (10 atoms, 15×15×15 k-mesh): from 42 min (2 steps) to 1.8 h (4 steps) on 32 vCPUs (AMD EPYC), summing to 4.3 h.", "VASP, revTPSS relaxation in a fixed cell for the elastic constants, unfinished (10 atoms, 15×15×15 k-mesh): 10 h on 32 vCPUs (AMD EPYC).", "Together these used 456 vCPU-hours."]}}